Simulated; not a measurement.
{"formula": "Tl2Cd(CO3)2", "space_group": "R-3m", "property": "band gap", "method": {"name": "HSE06, without phonons or spin–orbit coupling, but for the values that name the coupling", "program": "dft", "known_error": "In our tests on crystals other than halides to which it gave 4 to 6 eV, HSE06 missed 14 measured band gaps by 0.4 eV on average, nearly always too narrow, and 28 edges of absorption by as much, either way."}, "notes": ["HSE06's band edges were sought on its k-mesh, at points where the ground state's bands lie at or near their edges, and where its own levels pointed to a narrower gap. So a place that symmetry doesn't fix is usually taken from those bands, and is only rough.", "The change that spin–orbit coupling makes to the gap is from HSE06 made self-consistent with it.", "Coordinates of k are in the reciprocal axes of the conventional cell."], "caution": "The crystal's structure or ground state is in some doubt; see the notes after the results.", "values": {"band_gap_eV": 4.5, "gap_type": "indirect", "valence_top_at": "near k = (0.24, 0.38, 1)", "conduction_bottom_at": "Γ", "least_direct_gap_eV": 4.81, "least_direct_gap_at": "Γ", "band_gap_with_spin_orbit_eV": 4.42, "least_direct_gap_with_spin_orbit_eV": 4.67}, "structure": {"cell": {"a": 5.354, "c": 18.964}, "sites": [["Tl", "6c", 0, 0, 0.2096], ["Cd", "3a", 0, 0, 0], ["C", "6c", 0, 0, 0.4041], ["O", "18h", 0.1388, 0.8612, 0.5941]], "relaxed_in": "r²SCAN+rVV10", "starting_structure": "a calculated one from the Alexandria database"}, "ground_state": {"method": "r²SCAN+rVV10", "program": "dft", "energy_above_hull_meV_per_atom": 28, "band_gap_eV": 3.56, "band_gap_with_spin_orbit_eV": 3.5, "magnetic_order": "none"}, "notes_on_the_results": {"notes": ["The remaining notes are on the crystal's structure and ground state.", "The crystal's strongest bonds, judged by their lengths, formed layers before its relaxation, and now form a three-dimensional network."]}, "run_times": {"this_property": ["HSE06 single point with band energies, 2 runs (11 atoms): 7 s (25 k-points, bands at 1 k-point) and 17 s (36 k-points, bands at 4 k-points) on 16 vCPUs (Intel Xeon).", "HSE06+SOC single point with band energies (11 atoms, 25 k-points, bands at 1 k-point): 39 s on 16 vCPUs (Intel Xeon).", "Together these used 17 vCPU-minutes."]}}